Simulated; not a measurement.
{"formula": "LiTaO3", "space_group": "R3c", "property": "point defect", "of": {"defect": "Li vacancy"}, "method": {"name": "r²SCAN supercell at one k-point, searched from several starting structures in PBEsol, corrected for its size, and set against HSE06's band edges, with the energies of the states that are stable or nearly so from a larger supercell of 190 atoms", "program": "VASP 6.6.1, with our DFT code for the band edges and the permittivity, and pydefect 0.10.1 for the correction", "known_error": "This sort of defect wasn't checked systematically, but donors' levels deeper than 0.1 eV were 0.4 eV from measured ones on average, and anion vacancies' 0.6 eV, and localised holes were up to 0.8 eV too deep; formation energies were 0.5 eV off for Schottky and Frenkel pairs, nearly all in halides, and a like calculation of neutral oxygen vacancies was 0.8 eV off; those tests had no larger supercell."}, "notes": ["Charges from +3 to −1 were calculated, in a supercell of 80 atoms whose images lie 10.3 Å apart. There, at one mean-value k-point, away from Γ, VASP relaxed 13 defect structures with PBEsol, and then, with r²SCAN, the best at each charge that the defect held. A relaxation stops, often at its first step in the second functional, once it is predicted to gain under 4 meV more in the first or 8 meV in the second, and that gain is counted. One that runs out of steps may have up to 50 meV left. The size correction (after Kumagai and Oba) uses a static permittivity of 33 to 39 by axis.", "The remaining notes are on the crystal's structure and ground state.", "In a wide-gap oxide of Ti, V, Nb, Ta, Mo or W, the gap in r²SCAN is typically 0 to 15% below the measured edge of absorption, by our tests.", "With spin–orbit coupling a gap in r²SCAN is usually too narrow, so it needn't be nearer the real one than the gap without."], "caution": "Some of these results are doubtful; see the notes after them.", "structure": {"cell": {"a": 5.136, "c": 13.8}, "sites": [["Li", "6a", 0, 0, 0], ["Ta", "6a", 0, 0, 0.2168], ["O", "18b", 0.0471, 0.3437, 0.2856]], "relaxed_in": "r²SCAN", "starting_structure": "a measured one from the Crystallography Open Database"}, "values": {"host_band_gap_eV": 5.38, "stable_charges": [1, 0, -1], "further_charges_may_be_stable": true, "transition_levels": [{"charges": "+1/0", "above_valence_band_eV": null, "below_conduction_band_eV": null}, {"charges": "0/-1", "above_valence_band_eV": 0.95, "below_conduction_band_eV": 4.43, "kind": "hole localised at the defect"}], "formation_energy_with_fermi_level_at_valence_band_top_eV": {"+1": 1.56, "0": 2.11, "-1": 3.07}, "formation_energy_with_fermi_level_in_mid_gap_eV": 0.38, "growth_for_these_energies": {"favours_the_defect": "most", "chemical_potentials_from_elements_at_0_K_eV": {"Li": -3.31}, "in_equilibrium_with": ["O₂ gas at 1000 K and 1 bar", "solid LiTa₃O₈ from the Materials Project"]}, "opposite_growth": {"chemical_potentials_from_elements_at_0_K_eV": {"Li": -1.28}, "in_equilibrium_with": ["solid Li₃TaO₄ from the Materials Project", "solid LiTaO₂ (structure by analogy)"], "adds_to_formation_energy_eV": 2.02}, "unpaired_electrons": {"+1": 0, "0": 1, "-1": 0}, "capture_of_a_carrier": {"charge_before": 0, "captures": "electron", "zero_phonon_line_eV": 4.43, "relaxation_energy_eV": 1.43, "mean_phonon_energy_meV": 53, "huang_rhys_factor": 27.1, "classical_barrier_to_nonradiative_capture_eV": 1.56, "emission_peak_if_radiative_eV": 3.0, "emission_width_at_300_K_eV": 0.74}}, "ground_state": {"method": "r²SCAN", "program": "our DFT code", "energy_above_hull_meV_per_atom": 0, "magnetic_order": "none"}, "notes_on_the_results": {"notes": ["Aligned by the mean electrostatic potential, HSE06's valence-band top lies 0.73 eV below r²SCAN's, and its conduction-band bottom 0.31 eV above r²SCAN's, whose gap is 4.35 eV with the supercell's settings. These values leave out spin–orbit coupling, which narrows the ground state's gap by 0.13 eV. Unless it is said below, a deep level stays put while those edges move, so its depth changes by that edge's shift.", "With r²SCAN, VASP also relaxed the states that are stable or nearly so in a larger supercell, of 190 atoms whose images lie 13.7 Å apart, and corrected them likewise. That changed their energies by −0.01 eV at +1, −0.01 eV at 0 with the hole trapped and −0.01 eV at −1. The results include those changes, while the structures, the relaxation that follows a capture and any other state's energy are the first cell's. Counting from the valence-band top, the first cell alone gave (+1/0) unsettled at 0.55 eV; (0/−1) at 0.95 eV.", "The level (+1/0) isn't settled, since if the localised hole comes out too deep, it comes out too near the valence band. The crossing (+1/−1) doesn't depend on that, and lies 0.75 eV above the valence-band top. At the level (0/−1) the hole is localised on a single O (one with 1 Li and 2 Ta neighbours). Its energy is taken from the orbital that it empties, in the distorted cell with that orbital filled, since r²SCAN would spread it out, and moves with the valence-band top from r²SCAN to HSE06.", "At a charge of −1, its 6 nearest O (at first 2.04 to 2.27 Å away) move about 0.1 Å outwards. At a charge of +1, its 6 nearest O (at first 2.04 to 2.27 Å away) move by up to 0.3 Å outwards and 0.6 Å inwards. At a charge of 0 the defect has the localised hole. 75% of its orbital is on one O. The O's 2 bonds to Ta, of 1.90 to 2.03 Å, lengthen by between 0.15 and 0.20 Å, and its bond to Li, of 2.00 Å, lengthens by 0.03 Å.", "At a charge of 0 the defect can capture an electron from the conduction-band bottom, which frees 4.43 eV. The atoms then move, by 3.4 amu^½ Å in mass-weighted distance, and give 1.43 eV to phonons, so the emission peaks at 3.00 eV. Of that relaxation, 0.38 eV is the correction for the cell's size, mostly for the ions' polarisation beyond it. The motion and its forces are only those within the cell. By the forces that set off that motion, the phonons' mean energy is 53 meV, and so the Huang–Rhys factor is 27. That makes the band 0.65 eV wide at half its height in the cold, and 0.74 eV at 300 K. The two states' parabolas cross 1.6 eV up, which is the classical barrier to capture without light. Any error in HSE06's gap passes into these energies. Stiff modes rule the phonons' mean energy, so the Huang–Rhys factor is a lower bound. The electron is taken from its band's edge, though by this method it first traps itself in this crystal, by perhaps 0.17 eV, which would lower the zero-phonon line by as much. In our tests in GaN, this method's emission peaks were 0.15 to 0.9 eV too low.", "These further numbers aren't settled. A state at a charge of +2 isn't counted, since this method can't put a further, loosely held hole on the same footing as the trapped first one. If it is counted, then by r²SCAN's own states, at +3, +2, +1 and −1, without the trapped one, (+2/−1) lies 0.79 eV above the valence-band top.", "With the Fermi level at the valence-band top, Ta on Li's site and a distant vacancy of Ta together cost 6.0 eV less, so there this vacancy may turn into such a pair. By this method a hole also traps itself in the perfect crystal, by 0.79 eV, so no more than the rest of its depth binds it to the defect.", "These numbers aren't settled, and are only for information. Counted from the valence-band top, the runs put the level (+1/0) at 0.55 eV.", "O₂ is taken as no richer than at 1000 K and 1 bar, and all else is at 0 K. With the Fermi level less than 2.32 eV below the conduction-band bottom its energy is below zero, so it would form until it had pushed the Fermi level back.", "The charge 0 is stable by only 0.20 eV, which is within this method's error, so it may not be stable at all. In such a compound of Ta, HSE06's gap may be too wide as well as too narrow, and the levels' depths err with it. The edges' error also passes into the formation energies of charged states, and of those with a shallow or localised carrier.", "The remaining notes are on the crystal's structure and ground state.", "Learned potentials relaxed some other structures of this formula and put them higher, and DFT didn't calculate them, so one may still be lower."]}, "run_times": {"this_property": ["Our DFT code, r²SCAN single point (10 atoms, 108 k-points): 4 s on 4 vCPUs (Intel Xeon 6975P-C).", "Our DFT code, HSE06 single point with band energies (10 atoms, 4×4×4 k-mesh, bands at 3 k-points): 14 s on 16 vCPUs (Intel Xeon).", "Our DFT code, r²SCAN single point with band energies (10 atoms, 6×6×6 k-mesh, bands at 4 k-points): 6 s on 4 vCPUs (AMD EPYC 9R45).", "Our DFT code, r²SCAN DFPT Γ-point phonons, permittivity and Born charges with their ground state (10 atoms, 108 k-points, 108-point k-mesh for the density and further k-points of its own for the field's response): 42 s on 4 vCPUs (Intel Xeon Platinum 8259CL).", "pydefect, finite-size charge corrections, 24 runs: 1 to 2 s each on 4 vCPUs (AMD EPYC), summing to 47 s.", "Its runs, timed or not, include those on the perfect crystal, and any on an element, but not those behind its hull of competing phases."]}}